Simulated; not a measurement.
{"formula": "Th3Ir2Ge4", "space_group": "C2/m", "property": "relaxed structure and formation energy", "method": {"name": "r²SCAN", "program": "our DFT code", "known_error": "On alloys and other crystals with few anions or none in our tests, it missed measured formation enthalpies by 0.05 eV per atom and volumes by 1.5% on average. Its competing phases and elements may have used any of our builds. Put on one zero, their energies agreed within 0.13 meV per atom in nine of ten, but about one magnetic run in fifty ended in another state."}, "notes": ["A learned potential took the relaxation's first steps, and DFT finished it. No distortion of lower symmetry was looked for, except any that an order of spins or orbitals brings, so the crystal may be unstable against one.", "The values with spin–orbit coupling rest on a further run, with no atom moved. All the others leave it out. In our tests on ThN and ThTe, the coupling raised the formation energy by 0.01 eV per atom in our DFT code, but by 0.06 and 0.03 in VASP.", "The hull is built from a list of measured and predicted phases of these elements, in the same method. Most of those were relaxed by a learned potential and then loosely by DFT, which in a few left the potential's cell as it was.", "In our tests the cohesive energies of 22 transition metals missed by 0.4 eV per atom on average, and a compound carries its elements' errors in proportion.", "In our tests the cohesive energies of Th to Cm missed by up to 1 eV per atom.", "The states at the Fermi level are averaged over about 0.1 eV.", "A label such as Th1 counts that element's sites, in the structure's order.", "The formation energy is relative to fcc Th, fcc Ir and diamond Ge.", "Our list of phases has no other structure of this formula, so none was compared.", "Thorium has no stable isotope, so this crystal is radioactive."], "values": {"formation_energy_eV_per_atom": -0.944, "energy_above_hull_meV_per_atom": 0, "cohesive_energy_eV_per_atom": 6.23, "band_gap_eV": 0.0, "states_at_fermi_level_per_eV_per_atom": 0.33, "unenhanced_sommerfeld_coefficient_mJ_per_K2_per_mol_of_atoms": 0.79, "density_g_per_cm3": 11.58, "volume_Å3_per_atom": 21.85, "magnetic_order": "none", "formation_energy_with_spin_orbit_eV_per_atom": -0.948, "band_gap_with_spin_orbit_eV": 0.0, "states_at_fermi_level_with_spin_orbit_per_eV_per_atom": 0.32, "dimensions_of_bonding": 3, "is_polar": false, "nearest_neighbours_Å": {"Ir–Ge": 2.45, "Th–Ir": 2.97, "Th–Ge": 3.04}, "neighbours": {"Th1": "8 Ge (2 at 3.04, 4 at 3.19 and 2 at 3.31 Å) and 4 Ir at 3.30 Å", "Th2": "4 Ir (1 at 2.97, 2 at 3.17 and 1 at 3.32 Å) and 8 Ge at 3.17 to 3.30 Å", "Ir": "3 Ge (1 at 2.45 and 2 at 2.47 Å) and 6 Th at 2.97 to 3.32 Å", "Ge1": "2 Ir at 2.47 Å, 1 Ge at 2.51 Å and 6 Th at 3.04 to 3.30 Å", "Ge2": "1 Ir at 2.45 Å, 2 Ge at 2.56 Å and 6 Th at 3.19 to 3.31 Å"}, "lowest_mixture_of_other_formulas": [{"formula": "Th3Ir4Ge4", "space_group": "C2/m", "share_of_atoms": 0.407, "formation_energy_eV_per_atom": -0.955, "structure_is_from": "Alexandria"}, {"formula": "ThGe", "space_group": "Fm-3m", "share_of_atoms": 0.296, "formation_energy_eV_per_atom": -0.909, "structure_is_from": "the Materials Project"}, {"formula": "ThIrGe2", "space_group": "Immm", "share_of_atoms": 0.296, "formation_energy_eV_per_atom": -0.875, "structure_is_from": "Alexandria"}], "energy_above_that_mixture_meV_per_atom": -26}, "structure": {"cell": {"a": 11.129, "b": 4.331, "c": 8.364, "beta": 102.69}, "sites": [["Th", "2a", 0, 0, 0], ["Th", "4i", 0.3291, 0, 0.3455], ["Ir", "4i", 0.3846, 0, 0.7089], ["Ge", "4i", 0.0404, 0, 0.3713], ["Ge", "4i", 0.2847, 0, 0.9425]], "relaxed_in": "r²SCAN", "before_relaxation": {"source": "a calculated one from the Alexandria database", "space_group": "C2/m", "cell": {"a": 11.117, "b": 4.363, "c": 8.393, "beta": 103.44}, "sites": [["Th", "2a", 0, 0, 0], ["Th", "4i", 0.3285, 0, 0.3453], ["Ir", "4i", 0.3855, 0, 0.7092], ["Ge", "4i", 0.0386, 0, 0.3704], ["Ge", "4i", 0.2843, 0, 0.9427]]}}, "notes_on_the_results": {"notes": ["The relaxed crystal is itself among the listed phases, one from Alexandria.", "No lower state came from starting with parallel spins."]}, "run_times": {"relaxation_and_ground_state": ["The learned potential PET-MAD, first guess at the structure, which DFT may not use (9 atoms): 12 s on 4 vCPUs (AMD EPYC).", "Our DFT code, r²SCAN single point, 2 runs (9 atoms): 15 s (192 k-points, light settings) and 17 s (48 k-points, spin-polarised) on 4 vCPUs (Intel Xeon).", "Our DFT code, r²SCAN single point, 3 runs (9 atoms): from 10 s to 21 s (both of those: 192 k-points, spin-polarised, light settings) on 16 vCPUs (Intel Xeon), summing to 43 s.", "Our DFT code, r²SCAN relaxation (9 atoms, 200 k-points, 8 steps): 15 s on 16 vCPUs (Intel Xeon).", "Our DFT code, r²SCAN single point with band energies (9 atoms, 240 k-points, bands at 347 k-points): 24 s on 16 vCPUs (Intel Xeon).", "Our DFT code, r²SCAN single point with density of states (9 atoms, 98 k-points, 784-point k-mesh for the density of states): 18 s on 16 vCPUs (Intel Xeon).", "Our DFT code, r²SCAN+SOC single point with density of states (9 atoms, 98 k-points, 784-point k-mesh for the density of states): 60 s on 16 vCPUs (Intel Xeon).", "Together these used 46 vCPU-minutes."]}}